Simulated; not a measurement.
{"formula": "MgAuZn", "space_group": "Cmcm", "property": "Mössbauer parameters", "of": {"nucleus": "197Au"}, "method": {"name": "r²SCAN", "program": "dft", "known_error": "Those of linear gold(I) were 11 to 38% too small, and those of square-planar gold(III) up to 1.9 mm/s off, most of all where the measured one is near zero."}, "notes": ["Spin–orbit coupling is left out, which can move the gradients at and beside Au. In our tests it moved some heavy elements' by next to nothing, and Bi's in Bi₂Se₃ by over half.", "Where the asymmetry is near 1, the signs and Vzz's axis say little.", "The line was fitted to shifts from −1.47 to +2.45 mm/s, so one outside that range may be further off."], "caution": "The crystal's structure or ground state is in some doubt; see the notes after the results.", "structure": {"cell": {"a": 4.246, "b": 9.502, "c": 5.208}, "sites": [["Mg", "4c", 0, 0.2891, 0.25], ["Au", "4c", 0, 0.5953, 0.25], ["Zn", "4a", 0, 0, 0]], "relaxed_in": "r²SCAN", "starting_structure": "a calculated one from the Alexandria database"}, "values": {"sites": {"Au": {"isomer_shift_mm_per_s": null, "quadrupole_splitting_mm_per_s": 0.78, "Vzz_1e21_V_per_m2": 6.48, "asymmetry": 0.92, "Vzz_axis": "along b (towards a neighbouring Mg)"}}}, "ground_state": {"method": "r²SCAN", "program": "dft", "energy_above_hull_meV_per_atom": 0, "magnetic_order": "none"}, "notes_on_the_results": {"notes": ["The parameters are for atoms at rest. Velocities are for the γ ray of 77.3 keV. The splitting has the sign of eQVzz, for the ground level's tabulated quadrupole moment Q of +547 mb (Stone, IAEA, INDC(NDS)-0833, 2021).", "At Au the isomer shift comes out as +4.49 mm/s.", "By Löwdin's projections in the DFT code, Au's d orbitals hold 9.80 electrons, and dxy + dx²−y² − (dxz + dyz)/2 − dz² is −0.02, with z along the axis of Vzz. These counts move charge from anions to cations, so they compare only between sites with like neighbours, and to about 0.03 electron. A positive imbalance makes Vzz more positive, but uneven p orbitals, which aren't counted, often outweigh it.", "The isomer shift is against a source in Pt, from the density at the nucleus by a straight line that is fitted to the measured shifts of 12 sites. It misses those by nearly a fifth of their range, so the shift isn't given as a value.", "The remaining notes are on the crystal's structure and ground state.", "Learned potentials relaxed some other structures of this formula and put them higher, and DFT didn't calculate them, so one may still be lower."]}, "run_times": {"this_property": ["r²SCAN single point with electric field gradients (6 atoms, 3,960 k-points): 52 s on 4 vCPUs (Intel Xeon).", "r²SCAN single point with electric field gradients on a coarser k-mesh as a check (6 atoms, 1,764 k-points): 46 s on 4 vCPUs (Intel Xeon).", "r²SCAN single point (6 atoms, 960 k-points): 24 s on 4 vCPUs (AMD EPYC).", "Together these used 8.1 vCPU-minutes."]}}